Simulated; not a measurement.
{"formula": "Li2AgSb", "space_group": "F-43m", "property": "electronic permittivity and Born charges", "method": {"name": "HSE06 perturbation theory, with the ions held, on the structure from r²SCAN", "program": "dft", "known_error": "In our tests of HSE06 on 19 crystals without moments, the electronic permittivity was typically 2% from the measured one, and at worst 35% too low."}, "notes": ["The indices and the reflectance, at normal incidence, hold well below the gap and above the vibrations, and the polarisability is by Clausius and Mossotti's relation.", "Tensors have x along a and y in the plane of a and b, and a Born tensor is that of the atom at its site's listed position, with a row for each direction of the field. An element's sites are numbered in the structure's order.", "The structure's stability wasn't tested in HSE06.", "The values leave out spin–orbit coupling.", "The remaining notes are on the crystal's structure and ground state.", "With spin–orbit coupling a gap in r²SCAN is usually too narrow, so it needn't be nearer the real one than the gap without."], "caution": "Some of these results are doubtful; see the notes after them.", "values": {"electronic_permittivity": 14.6, "refractive_index": 3.82, "principal_refractive_indices": [3.822, 3.822, 3.822], "birefringence": 0.0, "reflectance_below_the_gap": 0.342, "electronic_polarisability_Å3_per_formula_unit": 14.2, "electronic_permittivity_tensor": [[14.6, 0, 0], [0, 14.6, 0], [0, 0, 14.6]], "born_charges_e": [{"site": "Li1", "mean": 1.03}, {"site": "Li2", "mean": 1.45}, {"site": "Ag", "mean": 0.98}, {"site": "Sb", "mean": -3.46}]}, "structure": {"cell": {"a": 6.615}, "sites": [["Li", "4a", 0, 0, 0], ["Li", "4c", 0.25, 0.25, 0.25], ["Ag", "4b", 0.5, 0.5, 0.5], ["Sb", "4d", 0.75, 0.75, 0.75]], "relaxed_in": "r²SCAN", "starting_structure": "a measured one from the Crystallography Open Database"}, "ground_state": {"method": "r²SCAN", "program": "dft", "energy_above_hull_meV_per_atom": 0, "magnetic_order": "none"}, "notes_on_the_results": {"notes": ["Where the gap without exact exchange is narrow or closed, as it is here, HSE06's electronic permittivity can be far off.", "The remaining notes are on the crystal's structure and ground state.", "Learned potentials relaxed some other structures of this formula and put them higher, and DFT didn't calculate them, so one may still be lower.", "Without spin–orbit coupling, a narrow gap in r²SCAN of a compound of Sb, Te, Hg or Tl can be too wide as well as too narrow."]}, "run_times": {"this_property": ["HSE06 single point (4 atoms, 5×5×5 k-mesh): 8 s on 16 vCPUs (AMD EPYC).", "HSE06 DFPT permittivity and Born charges with their ground state (4 atoms, 5×5×5 k-mesh, 8×8×8 non-uniform k-mesh for the field's response in a reduced basis, 3×3×3 k-mesh for the exact exchange in that response): 82 s on 16 vCPUs (AMD EPYC).", "Together these used 24 vCPU-minutes."]}}